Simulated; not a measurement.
{"material": "H-WTe₂ on GaS, parallel", "series": ["One layer on GaS, parallel, on a common lattice: the upper layer changes", "H-WTe₂ on one layer, parallel, on a common lattice: the lower layer changes"], "method": "Plane-wave PAW DFT in VASP, with static nuclei and a dipole correction, for a free-standing stack. It's relaxed in r²SCAN+rVV10 at 480 eV and 12×12 k-points, and again in each of rev-vdW-DF2, optB86b-vdW and LDA, on that method's own lattice. The layers are strained to one lattice, at which their tensions cancel, so there is no moiré. HSE06-D3(BJ) gives single points on the r²SCAN+rVV10 structures, at 350 eV and 9×9 k-points. Levels are generalised Kohn–Sham ones, on the mesh and the lines of symmetry, or for HSE06 on its mesh and at the main method's edges and valleys. Spin–orbit coupling is left out unless it's named, and starts with spin were tried in r²SCAN+rVV10. Each layer's type of structure is assumed, and it may never have been made in that form. The whole upper layer is shifted along the cell's long diagonal, and at each shift only its mean place in the plane is held. Each stacking keeps its symmetry, which in the hollows is threefold. Barriers and stresses are read from a Fourier series through those energies and slopes. Real bilayers switch by moving their walls, so the barrier gives no coercive field. The FFT grids are set by hand, so that compared runs share them, and VASP warns wherever one is under its accurate size.", "definitions": "In the eclipsed stacking the facing anions lie over each other, and the hollow ones are a third and two thirds of the cell's long diagonal from it. A stacking's letters are its planes' sites from the bottom, with capitals for the anions and a space between layers. Two layers are parallel if the sites run the same way from the first plane of each to its second. The binding energy is against the layers alone on the same lattice, per area of one interface, and a spacing is between the facing planes of atoms. The potential's step is the electrostatic potential in the vacuum above less that below, and so is positive where the dipole points up. An electron's vacuum level is that much higher below than above. The polarisation is the dipole per area, which is ε₀ times the step. The moved electrons are those that cross the middle of a gap as the layers are put together.", "known_errors": ["Against measurements, r²SCAN+rVV10's mean absolute error, as a share of their mean, is 16% for the steps of BN's and four dichalcogenides' parallel stacks of 2 to 6 layers (chiefly Wang et al., arXiv:2108.07659, and Cao et al., arXiv:2407.20303; 14 values, mostly too low; 18% in changes between like cases, with 13 of 16 the right way; mark met); 2.8% for a BN bilayer's steps up to 1.7 GPa (arXiv:2609.30491; 5 values, mostly too high; 13% in changes between like cases, with 10 of 10 the right way; mark met); 6% for the splittings at K between the layers of WSe₂ (2 values; 36% in changes between like cases, with 1 of 1 the right way; mark met); 7% for bilayers' shear modes (10 values, mostly too low; 29% in changes between like cases, with 4 of 4 the right way; mark met); 6% for their breathing modes (7 values, mostly too low; 48% in changes between like cases, with 5 of 5 the right way; mark met); 51% for a shear wall's width in WS₂ (Weston et al., arXiv:1911.12664, who don't define it; 1 value, too high; mark missed); 0.3% for hexagonal layers' lattice constants, against their bulk crystals' (11 values, mostly too high; 2.2% in changes between like cases, with 53 of 53 the right way; mark met); 1.6% for the distances between layers' middles, against their bulk crystals' (13 values, mostly too high; 3.4% in changes between like cases, with 67 of 67 the right way; mark met). The marks are our own, and were set beforehand.", "Barriers and binding energies weren't checked against measurements. In an early sample of these bilayers, the bridge's energy differs from the RPA's by 6% (40 cases, and 30% at worst) in r²SCAN+rVV10, and by 77% (40 cases, mostly above, and 124% at worst) in HSE06-D3(BJ). Neither the RPA nor HSE06-D3(BJ) has its own spacings, on which that energy depends steeply.", "The LDA has no long-range dispersion. Its binding energies in an early sample of bilayers differ from r²SCAN+rVV10's by 34% (144 cases, mostly below, and 50% at worst).", "In an early sample, Quantum ESPRESSO differs from VASP by 7% (47 cases, mostly below, and at worst −9.9 against +1.9 mV) in the step, and 11% (56 cases, mostly below, and 18% at worst) in the bridge's energy. Each such percentage is the sum of the differences' sizes over the sum of the values'. A later case can differ by more than the sample's worst.", "A Janus layer's own step differs between the codes through Quantum ESPRESSO's potentials, which were made for PBE. In one MoSSe layer its step is 11% under VASP's with PseudoDojo's and 5% over with SG15's, while harder potentials move VASP's by under 2%.", "Band edges and gaps weren't checked against measurements. These methods' gaps, HSE06's included, are usually under a free layer's quasiparticle gap."], "layers_from_the_bottom": [{"layer": "GaS", "structure": "of GaSe's type", "r²SCAN+rVV10": {"own_lattice_constant_A": 3.576, "strain_percent": -0.49, "size_of_its_own_step_V": 0.0}}, {"layer": "H-WTe₂", "structure": "trigonal prismatic (H)", "r²SCAN+rVV10": {"own_lattice_constant_A": 3.541, "strain_percent": 0.51, "size_of_its_own_step_V": 0.0}}], "symmetry": "The two hollow stackings aren't related by symmetry, so they can differ in energy, and their dipoles needn't be opposite.", "lattice_constant_A": {"r²SCAN+rVV10": 3.559, "rev-vdW-DF2": 3.565, "optB86b-vdW": 3.559, "LDA": 3.503}, "binding_energy_in_the_lower_hollow_meV_per_A2": {"r²SCAN+rVV10": 18.17, "LDA": 11.3}, "stackings": {"first hollow": {"sites": "AbbA BcB", "spacing_A": {"r²SCAN+rVV10": 3.457, "rev-vdW-DF2": 3.359, "optB86b-vdW": 3.363, "LDA": 3.271}, "potential's_step_mV": {"r²SCAN+rVV10": -40.7, "rev-vdW-DF2": -17.4, "optB86b-vdW": -15.6, "LDA": -18.0, "HSE06-D3(BJ)": -42.3}, "upward_force_left_on_the_upper_layer_eV_per_A_per_cell": {"HSE06-D3(BJ)": -0.12}, "electrons_moved_up_1e12_per_cm2": {"r²SCAN+rVV10": [0.6]}, "shear_mode_of_rigid_layers_per_cm": {"r²SCAN+rVV10": 12.5, "rev-vdW-DF2": 12.9, "optB86b-vdW": 12.9, "LDA": 13.4}, "breathing_mode_of_rigid_layers_per_cm": {"r²SCAN+rVV10": 25.2, "rev-vdW-DF2": 25.8, "optB86b-vdW": 25.8, "LDA": 25.0}, "gap_eV": {"r²SCAN+rVV10": 1.11, "rev-vdW-DF2": 0.999, "rev-vdW-DF2 with spin–orbit coupling": 0.701, "optB86b-vdW": 0.997, "LDA": 1.023, "HSE06": 1.4}, "valence_and_conduction_edges_against_the_vacuum_above_eV": {"r²SCAN+rVV10": [-4.9, -3.791], "rev-vdW-DF2": [-4.946, -3.948], "rev-vdW-DF2 with spin–orbit coupling": [-4.666, -3.965], "optB86b-vdW": [-4.894, -3.897], "LDA": [-5.0, -3.977], "HSE06": [-5.015, -3.615]}, "their_places": {"r²SCAN+rVV10": ["K, with 0% and 100% on the layers from the bottom", "K, with 0% and 100% on the layers from the bottom"], "rev-vdW-DF2 with spin–orbit coupling": ["K, with 0% and 100% on the layers from the bottom", "K, with 0% and 100% on the layers from the bottom"], "HSE06": ["K, with 0% and 100% on the layers from the bottom", "K, with 0% and 100% on the layers from the bottom"]}}, "second hollow": {"sites": "AbbA CaC", "energy_over_the_first_hollow_meV_per_cell": {"r²SCAN+rVV10": -11.5, "optB86b-vdW": -14.12, "LDA": -18.9, "HSE06-D3(BJ)": -20.0}, "spacing_A": {"r²SCAN+rVV10": 3.37, "rev-vdW-DF2": 3.273, "optB86b-vdW": 3.278, "LDA": 3.142}, "potential's_step_mV": {"r²SCAN+rVV10": 12.7, "rev-vdW-DF2": 49.7, "optB86b-vdW": 48.8, "LDA": 64.6, "HSE06-D3(BJ)": 3.7}, "upward_force_left_on_the_upper_layer_eV_per_A_per_cell": {"HSE06-D3(BJ)": -0.123}, "electrons_moved_up_1e12_per_cm2": {"r²SCAN+rVV10": [-1.06]}, "shear_mode_of_rigid_layers_per_cm": {"r²SCAN+rVV10": 15.5, "rev-vdW-DF2": 16.4, "optB86b-vdW": 16.3, "LDA": 18.5}, "breathing_mode_of_rigid_layers_per_cm": {"r²SCAN+rVV10": 26.1, "rev-vdW-DF2": 26.5, "optB86b-vdW": 26.3, "LDA": 27.3}, "gap_eV": {"r²SCAN+rVV10": 1.123, "rev-vdW-DF2": 1.035, "rev-vdW-DF2 with spin–orbit coupling": 0.718, "optB86b-vdW": 1.03, "LDA": 1.06, "HSE06": 1.413}, "valence_and_conduction_edges_against_the_vacuum_above_eV": {"r²SCAN+rVV10": [-4.911, -3.788], "rev-vdW-DF2": [-4.961, -3.926], "rev-vdW-DF2 with spin–orbit coupling": [-4.683, -3.966], "optB86b-vdW": [-4.908, -3.878], "LDA": [-5.019, -3.959], "HSE06": [-5.025, -3.612]}, "their_places": {"r²SCAN+rVV10": ["K, with 0% and 100% on the layers from the bottom", "K, with 0% and 100% on the layers from the bottom"], "rev-vdW-DF2 with spin–orbit coupling": ["K, with 0% and 100% on the layers from the bottom", "K, with 0% and 100% on the layers from the bottom"], "HSE06": ["K, with 0% and 100% on the layers from the bottom", "K, with 0% and 100% on the layers from the bottom"]}}, "bridge": {"sites": "midway between the hollows", "energy_over_the_first_hollow_meV_per_cell": {"r²SCAN+rVV10": 8.19, "LDA": 7.33, "HSE06-D3(BJ)": 16.32}, "spacing_A": {"r²SCAN+rVV10": 3.534, "LDA": 3.351}, "potential's_step_mV": {"r²SCAN+rVV10": -17.4, "LDA": 16.9, "HSE06-D3(BJ)": -23.5}, "upward_force_left_on_the_upper_layer_eV_per_A_per_cell": {"HSE06-D3(BJ)": -0.117}}, "eclipsed": {"sites": "AbbA AbA", "energy_over_the_first_hollow_meV_per_cell": {"r²SCAN+rVV10": 61.11, "optB86b-vdW": 62.27, "LDA": 52.72, "HSE06-D3(BJ)": 111.47}, "spacing_A": {"r²SCAN+rVV10": 4.038, "rev-vdW-DF2": 3.949, "optB86b-vdW": 3.947, "LDA": 3.941}, "potential's_step_mV": {"r²SCAN+rVV10": -13.5, "rev-vdW-DF2": 4.2, "optB86b-vdW": 2.3, "LDA": 10.6, "HSE06-D3(BJ)": -22.3}, "upward_force_left_on_the_upper_layer_eV_per_A_per_cell": {"HSE06-D3(BJ)": -0.097}}}, "sliding_between_the_hollows": {"change_in_the_step_from_the_first_to_the_second_mV": {"r²SCAN+rVV10": 53.3, "rev-vdW-DF2": 67.1, "optB86b-vdW": 64.4, "LDA": 82.6, "HSE06-D3(BJ)": 46.0}, "half_the_change_in_polarisation_pC_per_m": {"r²SCAN+rVV10": 0.236, "rev-vdW-DF2": 0.297, "optB86b-vdW": 0.285, "LDA": 0.366, "HSE06-D3(BJ)": 0.204}, "methods_agree_on_that_change's_sign": "yes", "methods_agree_on_the_lower_hollow": "yes", "barrier_from_the_lower_hollow_meV_per_cell": {"r²SCAN+rVV10": 20.24, "LDA": 27.19}, "barrier_from_the_lower_hollow_meV_per_A2": {"r²SCAN+rVV10": 1.845, "LDA": 2.558}, "barrier_from_the_higher_hollow_meV_per_cell": {"r²SCAN+rVV10": 8.75, "LDA": 8.29}, "largest_shear_stress_out_of_the_lower_hollow_MPa": {"r²SCAN+rVV10": 399.0, "optB86b-vdW": 460.0, "LDA": 572.0}}, "r²SCAN+rVV10_along_the_long_diagonal": {"shift_from_the_eclipsed_stacking_A": [0.0, 1.027, 2.055, 2.568, 3.082, 3.596, 4.11, 5.137], "energy_meV_per_cell": [61.11, 36.59, 0.0, 5.76, 8.19, -1.5, -11.5, 34.87], "spacing_A": [4.038, 3.78, 3.457, 3.501, 3.534, 3.456, 3.37, 3.759], "potential's_step_mV": [-13.5, -19.7, -40.7, -32.6, -17.4, 0.3, 12.7, -11.7]}, "r²SCAN+rVV10_structure_in_the_second_hollow": {"cell_A": [[3.0821, -1.7795, 0.0], [3.0821, 1.7795, 0.0], [0.0, 0.0, 26.0]], "fractional_positions": {"S": "0.0000 0.0000 0.2781; 0.0000 0.0000 0.4553", "Ga": "0.3333 0.3333 0.3198; 0.3333 0.3333 0.4136", "Te": "0.6667 0.6667 0.5849; 0.6667 0.6667 0.7229", "W": "0.0000 0.0000 0.6539"}}, "run_times": ["r²SCAN+rVV10 relaxation in VASP, 10 runs (3 to 4 atoms): 51 to 553 s each on 8 vCPUs (AMD EPYC).", "r²SCAN+rVV10 relaxation in VASP, 10 runs (4 to 7 atoms): 309 to 2,067 s each on 16 vCPUs (AMD EPYC).", "r²SCAN+rVV10 single point and bands in VASP, 2 runs (7 atoms): 293 to 336 s each on 32 vCPUs (AMD EPYC).", "r²SCAN+rVV10 single points in VASP, 2 runs (7 atoms): 898 to 1,093 s each on 16 vCPUs (AMD EPYC).", "rev-vdW-DF2 relaxation in VASP, 13 runs (3 to 7 atoms): 60 to 596 s each on 8 vCPUs (AMD EPYC, Intel Xeon).", "rev-vdW-DF2 relaxation in VASP, 5 runs (7 atoms): 437 to 597 s each on 16 vCPUs (AMD EPYC, Intel Xeon).", "rev-vdW-DF2 single point and bands in VASP, 2 runs (7 atoms): 133 to 238 s each on 16 vCPUs (AMD EPYC, Intel Xeon).", "rev-vdW-DF2 single point and bands with spin–orbit coupling in VASP, 2 runs (7 atoms): 794 to 1,040 s each on 32 vCPUs (AMD EPYC).", "rev-vdW-DF2 single points in VASP, 2 runs (7 atoms): 577 to 882 s each on 8 vCPUs (AMD EPYC).", "optB86b-vdW relaxation in VASP, 13 runs (3 to 7 atoms): 49 to 893 s each on 8 vCPUs (AMD EPYC, Intel Xeon).", "optB86b-vdW relaxation in VASP, 5 runs (7 atoms): 316 to 479 s each on 16 vCPUs (AMD EPYC, Intel Xeon).", "optB86b-vdW single point and bands in VASP, 2 runs (7 atoms): 126 to 179 s each on 16 vCPUs (AMD EPYC, Intel Xeon).", "optB86b-vdW single points in VASP, 2 runs (7 atoms): 534 to 643 s each on 8 vCPUs (AMD EPYC, Intel Xeon).", "LDA relaxation in VASP, 13 runs (3 to 7 atoms): 23 to 421 s each on 8 vCPUs (AMD EPYC, Intel Xeon).", "LDA relaxation in VASP, 5 runs (7 atoms): 230 to 502 s each on 16 vCPUs (AMD EPYC, Intel Xeon).", "LDA single point and bands in VASP, 2 runs (7 atoms): 118 to 237 s each on 16 vCPUs (AMD EPYC).", "LDA single points in VASP, 2 runs (7 atoms): 493 to 555 s each on 8 vCPUs (AMD EPYC).", "HSE06-D3(BJ) single point in VASP, 4 runs (7 atoms): 1,496 to 4,112 s each on 32 vCPUs (AMD EPYC).", "r²SCAN+rVV10 single points with spin in VASP, 2 runs (7 atoms): 429 to 539 s each on 16 vCPUs (AMD EPYC).", "r²SCAN+rVV10 single points of the layers, together and alone, in VASP, 2 runs (7 atoms): 303 to 312 s each on 16 vCPUs (AMD EPYC, Intel Xeon).", "r²SCAN+rVV10 relaxation in VASP (7 atoms): 1,017 s on 32 vCPUs (AMD EPYC)."]}